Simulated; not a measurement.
{"formula": "AgSnP14", "space_group": "Pnma", "property": "Mössbauer parameters", "of": {"nucleus": "119Sn"}, "method": {"name": "r²SCAN", "program": "dft", "known_error": "In our tests its isomer shifts missed 27 measured ones by 0.12 mm/s on average, and its splittings were typically a quarter off, and too large for tin(II)."}, "notes": ["The parameters are for atoms at rest. Velocities are for the γ ray of 23.87 keV. The splitting has the sign of eQVzz, for the excited level's tabulated quadrupole moment Q of −132 mb (Stone, IAEA, INDC(NDS)-0833, 2021).", "The isomer shift is against CaSnO₃ or SnO₂, from the density at the nucleus by a straight line that is fitted to the measured shifts of 27 sites. How well it ranks similar crystals hasn't been tested.", "Spin–orbit coupling is left out, which can move the gradients at and beside Sn. In our tests it moved some heavy elements' by next to nothing, and Bi's in Bi₂Se₃ by over half."], "values": {"sites": {"Sn": {"isomer_shift_mm_per_s": 2.96, "quadrupole_splitting_mm_per_s": 1.4, "Vzz_1e21_V_per_m2": -16.3, "asymmetry": 0.46, "Vzz_axis": "at 36° to its shortest bond (to P)"}}}, "structure": {"cell": {"a": 13.189, "b": 9.788, "c": 10.883}, "sites": [["Ag", "4c", 0.1789, 0.25, -0.0018], ["Sn", "4c", 0.3407, 0.25, 0.3811], ["P", "4c", 0.0365, 0.25, 0.162], ["P", "4c", 0.0818, 0.25, 0.5975], ["P", "4c", 0.3294, 0.25, 0.1398], ["P", "4c", 0.4459, 0.25, 0.7787], ["P", "8d", 0.0256, 0.5766, 0.1539], ["P", "8d", 0.0654, 0.0817, 0.2902], ["P", "8d", 0.0734, 0.5803, 0.5827], ["P", "8d", 0.1401, 0.0538, 0.8577], ["P", "8d", 0.1755, 0.0772, 0.6619]], "relaxed_in": "r²SCAN", "starting_structure": "a guess, made by putting other elements into another crystal's structure, and relaxing or resizing it with learned potentials"}, "ground_state": {"method": "r²SCAN", "program": "dft", "energy_above_hull_meV_per_atom": 12, "magnetic_order": "none"}, "notes_on_the_results": {"notes": ["By Löwdin's projections, Sn's valence shell holds 1.73 s and 2.02 p electrons, of which the p orbital along the axis of Vzz holds 0.78 electrons, and the two across it 0.62 each on average. These counts move charge from anions to cations, so they compare only between sites with like neighbours, and to about 0.03 electron. In our tests an imbalance of under 0.2 electron followed the gradient poorly. In a few test crystals an s electron was worth about +3.6 mm/s of shift, and a p electron −0.4.", "The remaining notes are on the crystal's structure and ground state.", "The ground state's Fermi level lies about 0.3 eV below a gap of about 1.3 eV, with 4 holes between them for every 64 atoms."]}, "run_times": {"this_property": ["r²SCAN single point with electric field gradients, 2 runs (64 atoms): 45 s (54 k-points) and 56 s (72 k-points) on 16 vCPUs (AMD EPYC).", "r²SCAN single point (64 atoms, 72 k-points): 94 s on 16 vCPUs (AMD EPYC).", "Together these used 52 vCPU-minutes."]}}